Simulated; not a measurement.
{"formula": "Gd2NiO4", "space_group": "I4/mmm", "property": "lattice thermal conductivity", "of": {"temperature_K": 300}, "method": {"name": "harmonic phonons by finite displacements in r²SCAN+U", "program": "Our DFT code for the forces and phonopy 4.13 for the interpolation, with our own scripts for the force constants and sums", "known_error": "In our tests of r²SCAN, 11 of 136 crystals with a measured structure had an imaginary mode, and in 7 crystals whose lowest mode was at 20i to 73i cm⁻¹, VASP's lay within 9 cm⁻¹ of it."}, "notes": ["Its magnetic state has less symmetry than its space group, as has any distortion that comes with it, which can split modes, and where it makes two kinds of one named point, the softer is listed.", "Wavevectors q are in the reciprocal axes of the conventional cell.", "The remaining notes are on the crystal's structure and ground state.", "In our tests on oxides, the gap in r²SCAN with a U missed measured ones by 0.5 eV on average, and was about as often too wide as too narrow.", "r²SCAN+U can choose the wrong magnetic order, or give one to a crystal that really has none."], "caution": "Some of these results are doubtful; see the notes after them.", "values": {"conductivity_W_per_m_K": null}, "structure": {"cell": {"a": 3.799, "c": 11.915}, "sites": [["Gd", "4e", 0, 0, 0.3645], ["Ni", "2a", 0, 0, 0], ["O", "4c", 0, 0.5, 0], ["O", "4e", 0, 0, 0.1804]], "relaxed_in": "r²SCAN+U (U = 2.4 eV on Ni)", "starting_structure": "a calculated one from the Alexandria database"}, "ground_state": {"method": "r²SCAN+U", "program": "our DFT code", "energy_above_hull_meV_per_atom": 144, "magnetic_order": "antiferromagnetic"}, "notes_on_the_results": {"notes": ["No conductivity was calculated, since the Boltzmann equation needs every phonon to be real.", "There are imaginary modes at 5 of the 5 wavevectors that were calculated. The lowest calculated mode is 183i cm⁻¹ at q = (1/2, 1/2, 0). It has 90% of its kinetic energy on O. O moves furthest. So the crystal would distort at 0 K, unless zero-point motion prevents it. Heat can make such a structure stable, which harmonic phonons can't show.", "The remaining notes are on the crystal's structure and ground state.", "Another structure of this formula, one built by analogy in space group Cmce, lies 51 meV per atom below the crystal."]}, "run_times": {"this_property": ["Our DFT code, r²SCAN+U single point, 36 runs (spin-polarised): from 17 s (14 atoms, 128 k-points) to 54 s (28 atoms, 64 k-points) on 16 vCPUs (AMD EPYC), summing to 21 min.", "Our DFT code, PBEsol+U single point, 2 runs (14 atoms, spin-polarised): 12 s (75 k-points) and 27 s (300 k-points) on 4 vCPUs (AMD EPYC).", "Our DFT code, PBEsol+U relaxation (14 atoms, 75 k-points, spin-polarised, 6 steps): 21 s on 4 vCPUs (AMD EPYC).", "Our DFT code, PBEsol+U single point with band energies, 2 runs (14 atoms, 300 k-points, spin-polarised): 12 s (bands at 38 k-points) and 20 s (bands at 83 k-points) on 16 vCPUs (AMD EPYC).", "Our DFT code, PBEsol+U DFPT permittivity and Born charges with their ground state (14 atoms, 96 k-points, 384-point k-mesh for the field's response in a reduced basis, spin-polarised): 3.0 min on 16 vCPUs (AMD EPYC).", "phonopy, phonon spectrum and thermal properties from given force constants (7 atoms): 2 s on 4 vCPUs (Intel Xeon).", "phonopy, phonon density of states from given force constants (7 atoms): 2 s on 4 vCPUs (Intel Xeon).", "Together these used 6.5 vCPU-hours."]}}